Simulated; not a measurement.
{"formula": "NpSe2I12", "space_group": "R-3m", "property": "magnetic ordering temperature, exchange couplings and magnons", "method": {"name": "r²SCAN+rVV10 fit to collinear orders' energies, with a classical Monte Carlo", "program": "The DFT code and UppASD 6.0.2", "known_error": "Our tests had too few crystals with such spins to give its error."}, "notes": ["These values belong to the calculated collinear order, which may well not be the real one, and another order would have others.", "The couplings are from the energies of collinear orders, with the relaxed crystal held. 6 runs were made, in cells of up to 30 atoms. The k-meshes have 16 points.", "The Curie–Weiss temperature is much rougher than an ordering temperature, and can have the wrong sign where couplings compete.", "With the same couplings, quantum spins S would have mean-field and Curie–Weiss temperatures (S + 1)/S times as large as these classical ones.", "The remaining notes are on the crystal's structure and ground state.", "A partly filled 5f shell has several states in r²SCAN, and a calculation can end in one that is up to 0.1 eV per atom above the lowest, with another gap and another ranking of the magnetic orders.", "The ground state's moments on neptunium are the spins alone, without the orbital moments that spin–orbit coupling brings. The real moments on neptunium, and their order, may be quite different, or they may vanish.", "r²SCAN puts the filled 5f levels of neptunium too high and the empty ones too low, so the real gap may be much wider than r²SCAN's, as it was by 1.5 to 2 eV in our tests of three dioxides.", "r²SCAN+rVV10 can choose the wrong magnetic order, or give one to a crystal that really has none."], "caution": "Some of these results are doubtful; see the notes after them.", "values": {"curie_temperature_K": null}, "structure": {"cell": {"a": 13.064, "c": 15.319}, "sites": [["Np", "3a", 0, 0, 0], ["Se", "6c", 0, 0, 0.2913], ["I", "18h", 0.1045, 0.8955, 0.1213], ["I", "18h", 0.104, 0.896, 0.6356]], "relaxed_in": "r²SCAN+rVV10", "starting_structure": "a calculated one, made by putting other elements into a structure from the Materials Project or the Crystallography Open Database and relaxing it with the learned potential PET-OMat"}, "ground_state": {"method": "r²SCAN+rVV10", "program": "dft", "energy_above_hull_meV_per_atom": 49, "magnetic_order": "ferromagnetic", "kind_of_order_is_decided_in_this_method": false}, "notes_on_the_results": {"notes": ["The fit is too poor for any of the figures below to be given as a value. Such a misfit comes from couplings of more than two spins, from orbitals that are filled differently in different orders, or from longer couplings than could be fitted.", "They are fitted to E = −Σ J e·e over pairs of unit vectors, so a positive J favours parallel spins. There is 1 coupling, out to 9.1 Å, which takes in those of longer bonds. The fit misses the energies by 27 meV per spin, where those energies span 120 meV per spin. The spins are Np 3.0 μB, by the orders' net moments. Spin–orbit coupling is left out, and the functional describes the f moments of Np badly, so what follows may be far from the truth.", "The chief couplings in meV, each with the first atom's number of such neighbours: Np–Np −17.6 (6 at 9.11 Å).", "All of one atom's couplings add up to: Np −105 meV.", "Cooled in UppASD, the model ends in another collinear order, 110 meV per spin below this order. In that state the Np–Np pairs at 9.11 Å that are parallel in this order have a mean cosine of −1.00.", "In a classical Monte Carlo (UppASD) the cooled state orders at 294 K, against 408 K in mean field. That state isn't the collinear order that was calculated. The order's stiffness depends on distant couplings, which stand in for all longer ones, so the Monte Carlo's figure is rough. The Curie–Weiss temperature is −408 K for these classical spins.", "The remaining notes are on the crystal's structure and ground state.", "The crystal's relaxation moved far from the starting structure.", "The magnetic order is undecided, since the lowest states are too close to rank with confidence."]}, "run_times": {"this_property": ["r²SCAN+rVV10 single point, 6 runs (30 atoms, 16 k-points, spin-polarised): 1.7 to 5.8 min each on 16 vCPUs (Intel Xeon), summing to 18 min.", "UppASD, classical Heisenberg Monte Carlo temperature scan with the model's ground state (1 spin and 3 couplings per cell, supercells of some thousands of spins): 31 s on 16 vCPUs (AMD EPYC).", "Together these used 4.8 vCPU-hours."]}}